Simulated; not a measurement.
{"step": "Ti(NH2)F2* → Ti(NH2)F* + F*", "face": "TiN(100)", "about": "Part of a network of reactions for the thermal atomic layer deposition of TiN on itself. The slab was cut from the crystal at rev-vdW-DF2's lattice (a = 4.230 Å), and is 6.4 Å thick, with its lowest 50% of atoms held and N and Ti outermost. In rev-vdW-DF2 it had the lowest surface energy of 6 endings with the film's own formula, of 6 low-index faces that aren't polar, each in its smallest cell. In rev-vdW-DF2's tests of this slab with Cl, CO and an adatom, a finer k-mesh than the energies' moved an energy of adsorption by up to 0.03 eV (1.4%), a wider cell (where the site was the same) by 0.010 eV (0.5%), and more held layers by 0.12 eV (6.2%), where the percentages are of those energies' mean size. Its low work function can bring the program's warning of density in the vacuum, but 7.5 Å more vacuum moved the energies of NH₃, NH₂ and Br by under 0.001 eV (0.1% of their binding). Vibrations are taken on a rigid slab, so by the reduced mass the stretch of a bond to one of its N, other than H's, can be a quarter or more too low.", "method": "Plane-wave PAW DFT in our DFT code. rev-vdW-DF2 made the structures and vibrations, from starts that learned potentials proposed, and r²SCAN+rVV10, optB88-vdW and RPBE are single points on those structures. optB88-vdW is close kin to rev-vdW-DF2, so their agreement shows little, and RPBE has no dispersion, so it binds large fragments too weakly. A star marks what is adsorbed. Each fragment is alone in its cell on a clean face, where a film that grows is crowded and rough. Energies are electronic, with no zero-point energy unless they say so. The slab is Ti48N48, with its lowest 48 atoms held, in a cell of 1.07 nm² by 22.5 Å, with a dipole correction. Its k-mesh is 2×2 shifted for structures and 3×3 for energies, which are extrapolated from a Gaussian smearing of 0.2 eV. Each energy had a search for lower electronic states. rev-vdW-DF2's also tested for a magnet, and the other methods have spin only where it found one. Wavenumbers are with the slab held still, so by the reduced mass the stretch of a bond to one of its atoms is too low, by up to about half where that atom is much the lighter. Reactants and products are each at their lowest found, and apart, from runs that aren't among those timed here. Atoms count as bonded within 1.22 times the sum of their covalent radii plus 0.1 Å, and hollows of different stacking aren't told apart.", "search": "The learned potential PET-MAD began 18 scans and 40 guesses with the bonds half made, and refined the lowest, which it also tried at 24 other places. Another learned potential climbed from 32 copies of the lowest tops. DFT tried 2 of the lowest paths, and a lower one may exist. Moves between sites and conformers are taken to be faster than the step. One calculator jumped between all these structures, which is the likely cause of any warning on its trajectory's energy.", "known_errors": ["Against 15 barriers of small molecules on Ru, Rh, Ir and NiAl, derived from measurements (three are those of functionals that match molecular beams, one of them RPBE), the mean absolute error was 0.41 eV (46% of the mean size) in rev-vdW-DF2, 0.50 (55%) in r²SCAN+rVV10, 0.35 (39%) in optB88-vdW and 0.16 (18%) in RPBE. On average rev-vdW-DF2 put the 7 from the gas 0.56 eV (77%) too low, the 5 splittings on the surface 0.29 eV (31%) too low and the 3 recombinations 0.28 eV (22%) too high. In rev-vdW-DF2, 29 differences between them of over 0.2 eV (0.87 on average) were 58% off, and 86% had the right sign. So rev-vdW-DF2 missed our pass mark (0.2 eV and 25%, with differences under 50% off and 85% right in sign). RPBE met it. Trends between faces are barely tested. No measured case had a halogen, a precursor or a large ligand, or was on Mo or a silicide.", "In all 26 whole reactions that were checked against tabulated enthalpies (of metal halides, carbonyls and RuO₄), all four methods put the way from the gaseous precursor to the film too far uphill, by a mean 1.6 to 1.9 eV a molecule (47% to 57% of the mean size). Their spread doesn't show this error, and how it's shared among the steps is unknown.", "A random 162 steps were searched again on PET-MAD alone, about three times as hard and from another seed. In rev-vdW-DF2 its top was over 0.1 eV lower (about 14% of a typical barrier) in 24, and that much higher in 11. Only 10 of the lower ones were converged saddles that lead to the products, and those were at most 0.5 eV lower.", "As a test of the program alone, VASP made r²SCAN+rVV10 single points on the same structures for 1099 steps of smaller fragments without spin. Its barriers differed from our DFT code's by a mean 0.004 eV (0.6% of their mean size), and by at most 0.03."], "outcome": "The top is a saddle that was converged on DFT's forces, with a negative curvature along its mode. DFT relaxations from its two sides gave the structures before and after it. Those could stop at 0.05 eV/Å, so either may be a shelf and no true minimum.", "top_above_the_reactants_eV": {"rev-vdW-DF2": 1.38, "r²SCAN+rVV10": 1.44, "optB88-vdW": 1.34, "RPBE": 1.4, "range": "0.10 eV, 7% of their mean size (0.10 eV without RPBE)"}, "reaction_energy_eV": {"rev-vdW-DF2": 0.62, "r²SCAN+rVV10": 0.63, "optB88-vdW": 0.58, "RPBE": 0.53, "range": "0.10 eV, 17% of their mean size (0.05 eV without RPBE)", "signs": "agree"}, "rates": {"about": "By transition-state theory, at kT/h over the highest in free energy of the top and the two sides, with no tunnelling, diffusion or count of equivalent paths. Where two fragments meet, a constant is per site, and is to be multiplied by both coverages. The adsorbate's atoms vibrate harmonically on a rigid slab, with imaginary modes and those under 50 cm⁻¹ raised to that, which understates the entropy of what is loosely bound.", "°C": [200, 300, 400], "forward": {"rev-vdW-DF2_zero_point_change_to_the_top_eV": -0.02, "rev-vdW-DF2_prefactor_over_the_top_at_300_°C_per_s": "3.6e+12", "log10_rate_constant_per_s": {"rev-vdW-DF2": [-2.0, 0.6, 2.4], "r²SCAN+rVV10": [-2.6, 0.1, 1.9], "optB88-vdW": [-1.5, 1.0, 2.7], "RPBE": [-2.2, 0.4, 2.2], "range": [1.1, 0.9, 0.8], "range_without_RPBE": [1.1, 0.9, 0.8]}}, "backward": {"rev-vdW-DF2_zero_point_change_to_the_top_eV": -0.01, "rev-vdW-DF2_prefactor_over_the_top_at_300_°C_per_s": "3.1e+12", "log10_rate_constant_per_s": {"rev-vdW-DF2": [4.5, 5.9, 6.9], "r²SCAN+rVV10": [3.9, 5.5, 6.5], "optB88-vdW": [4.5, 5.9, 6.9], "RPBE": [3.3, 4.9, 6.1], "range": [1.2, 1.0, 0.8], "range_without_RPBE": [0.6, 0.4, 0.4]}}}, "in_rev-vdW-DF2": {"apart": {"Ti(NH2)F2*": "Ti to 1 N and 4 Ti; F to 1 Ti (×2); N to 1 Ti", "Ti(NH2)F*": "Ti to 1 N and 4 Ti; F to 1 Ti; N to 1 Ti", "F*": "F to 1 Ti"}, "along_the_path": {"before": {"eV_against_the_top_on_the_structures_mesh": -1.4, "parting_Ti1–F2_Å": 1.89, "bonded": "Ti to 1 N and 4 Ti; F to 1 Ti (×2); N to 1 Ti"}, "top": {"eV_against_the_top_on_the_structures_mesh": 0.0, "parting_Ti1–F2_Å": 3.4, "bonded": "Ti to 1 N and 4 Ti; F to 2 Ti; F to 1 Ti; N to 1 Ti"}, "after": {"eV_against_the_top_on_the_structures_mesh": -0.77, "parting_Ti1–F2_Å": 4.74, "bonded": "Ti to 1 N and 4 Ti; F to 1 Ti (×2); N to 1 Ti"}}, "at_the_top": {"bonds_to_the_slab_Å": {"Ti1–N(s)": [1.86], "Ti1–Ti(s)": [2.88, 2.88, 2.93, 2.94], "F2–Ti(s)": [2.17, 2.33], "F3–Ti(s)": [2.21], "N4–Ti(s)": [2.24]}, "own_bonds_Å": {"Ti1–F3": 1.91, "Ti1–N4": 2.03, "N4–H5": 1.03, "N4–H6": 1.02}, "bader_charge_e": -0.78, "bader_charges_e": {"Ti1": 1.35, "F2": -0.78, "F3": -0.76, "N4": -1.31, "H5": 0.37, "H6": 0.34}, "work_function_eV": {"clean": 3.17, "with_it": 3.52}, "d_band_centre_of_the_bonded_atoms_when_clean_eV": 0.79, "largest_move_of_a_slab_atom_Å": 0.25, "wavenumbers_cm-1": "116i 97 122 147 151 215 232 289 310 350 451 512 566 601 677 1447 3332 3437", "structure_Å": "Ti1 0.00 0.00 1.85; F2 -1.69 2.94 1.75; F3 1.84 0.42 2.13; N4 -1.99 -0.21 2.20; H5 -2.44 0.66 2.51; H6 -2.39 -0.99 2.71; Ti(s) 0.37 -2.12 -0.08; Ti(s) -0.55 2.26 0.05; Ti(s) 2.11 0.51 -0.06; Ti(s) -2.22 -0.37 -0.03; N(s) -0.06 0.07 -0.01; Ti(s) -2.92 3.77 -0.04"}}, "run_times": ["a search for a fragment's poses with the learned potential PET-MAD (102 atoms): 302 s on 16 vCPUs (Intel Xeon).", "a search for a step's saddles with the learned potential PET-MAD (102 atoms): 1,743 s on 16 vCPUs (Intel Xeon).", "rev-vdW-DF2 search for a saddle and its ends in our DFT code, with the learned potential PET-MAD choosing the steps (102 atoms): 1,690 s on 16 vCPUs (Intel Xeon).", "rev-vdW-DF2 relaxation of a slab in our DFT code (96 atoms): 72 s on 16 vCPUs (Intel Xeon).", "rev-vdW-DF2 single point on a slab in our DFT code, with a search for lower electronic states, 3 runs (96 to 102 atoms): 50 to 481 s each on 16 vCPUs (AMD EPYC, Intel Xeon).", "r²SCAN+rVV10 single point on a slab in our DFT code, with a search for lower electronic states, 2 runs (96 to 102 atoms): 131 to 146 s each on 16 vCPUs (AMD EPYC).", "optB88-vdW single point on a slab in our DFT code, with a search for lower electronic states, 2 runs (96 to 102 atoms): 58 to 105 s each on 16 vCPUs (AMD EPYC, Intel Xeon).", "RPBE single point on a slab in our DFT code, with a search for lower electronic states, 2 runs (96 to 102 atoms): 47 to 81 s each on 16 vCPUs (Intel Xeon).", "searches for saddles and their ends with a learned potential, and not DFT (102 atoms): 13 s on one shared H100.", "rev-vdW-DF2 force constants of an adsorbate by finite differences in our DFT code (102 atoms): 491 s on 16 vCPUs (AMD EPYC)."]}